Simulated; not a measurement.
{"material": "amorphous Ge₁₇Te₄₅Se₃₈", "nominal_atomic_percent": {"Ge": 17.0, "Se": 38.0, "Te": 45.0}, "how_its_cells_were_made": "A learned potential (a NEP) cooled 6 melts of about 100 atoms (starting temperature 1200 K) at 0.7 K/ps, under 0.3 GPa, and another, PET-MAD, annealed them. VASP, in r²SCAN+rVV10 without spin, then relaxed each glass's atoms and volume at 0 K. The melts were cooled under a load, which was chosen to bring six trial glasses near their measured densities. So fast a quench leaves more disorder than a real glass has, and the composition may really crystallise or unmix.", "cells": 6, "density": {"method": "The volume that VASP's r²SCAN+rVV10 gave after the learned potential's quench.", "known_error": "It was about 4% under the measured density in 32 chalcogenide glasses and films.", "g_per_cm3": 4.96}, "thermal_conductivity": {"method": "Calculated by the harmonic theory of Allen and Feldman, in r²SCAN+rVV10 without spin, by our plane-wave PAW DFT code. That relaxed each cell's atoms again at its volume, to 0.003 eV/Å, and found its force constants by perturbation theory, at 300 eV and Γ. They were interpolated to 4×4×4 wavevectors, with the long-ranged forces of the Born charges. Those forces are left out in cells 1, 3, 4, 5 and 6, where the filled and empty levels at that k-point, which may be a defect's, lie within 0.5 eV, and the levels there are smeared by 0.05 eV. A mode's diffusivity sums its couplings to the others by the heat flux, and we gave that sum's delta function a Gaussian's standard deviation of 0.3 to 0.31 meV, which is four spacings of the lower half of the modes. The modes have Bose–Einstein statistics, and the structure is frozen at every temperature. Anharmonicity, the long free paths of sound waves, any electrons' heat and a film's interfaces are left out.", "known_error": "It usually reads low, and it failed its check on changes. For about 35 chalcogenide glasses and films at room temperature, it gave a median of about 0.75 of the measured value, and 0.6 to 1.15 for eight in ten. Most bulk selenides read about 0.7, as did Ge₂Sb₂Te₅, the best-measured film, while one laboratory's films and two Te-rich glasses mostly read high. It followed the changes among bulk Ge–Ga–Se glasses, but among like tellurides it did worse than assuming none. Other temperatures are unchecked, and many such glasses soften or crystallise below 600 K.", "numerical_tests": "In tests on about ten chalcogenide cells, another k-point moved the value at 300 K by up to 4%, and the recommended 500 eV by about 1% at most. Leaving out the Born charges' forces lowered it by 2 to 6%. VASP's force constants, with our own sum, gave 7% more in one cell. Twice the atoms moved GeSe₂'s by −1 ± 3%.", "cautions": ["Some of these results are doubtful; see the notes after them."], "at_300_k_w_per_m_k": 0.122, "its_standard_error_over_the_cells": 0.003, "by_cell_at_300_k_w_per_m_k": {"1": 0.117, "2": 0.119, "3": 0.116, "4": 0.132, "5": 0.12, "6": 0.129}, "thermal_diffusivity_at_300_k_mm2_per_s": 0.102, "by_temperature_w_per_m_k": {"100 K": 0.115, "150 K": 0.119, "200 K": 0.121, "250 K": 0.122, "300 K": 0.122, "400 K": 0.123, "500 K": 0.123, "600 K": 0.123}, "notes_on_the_results": {"cautions": ["In cell 1, some interpolated modes away from Γ are imaginary, and are left out."]}}, "minimum_thermal_conductivity": {"method": "Cahill and Pohl's formula, for comparison, with the speeds of sound from Voigt's averages of VASP's r²SCAN+rVV10 elastic constants. For those a learned potential proposed how the ions follow a strain.", "known_error": "It reads high. For about 35 chalcogenides, the value at 300 K was a median 1.3 times the measured one, and 1.1 to 2.1 for eight in ten. Such cells' Young's moduli average about 14% under the measured ones, so the speeds are probably a little low.", "longitudinal_and_transverse_speeds_km_per_s": [2.12, 1.16], "at_300_k_w_per_m_k": 0.24, "at_high_temperature_w_per_m_k": 0.24}, "thermodynamics": {"method": "Our harmonic sums over the same r²SCAN+rVV10 modes of our DFT code, at constant volume.", "known_error": "They weren't checked against measurements. They leave out anharmonicity, expansion, the glass transition and the configurational entropy.", "heat_capacity_j_per_g_k": {"100 K": 0.188, "150 K": 0.216, "200 K": 0.229, "250 K": 0.236, "300 K": 0.24, "400 K": 0.244, "500 K": 0.246, "600 K": 0.247}, "vibrational_entropy_at_300_k_j_per_k_and_mole_of_atoms": 45.6, "zero_point_energy_mev_per_atom": 22.7}, "vibrations": {"method": "Our sums over the same harmonic r²SCAN+rVV10 modes and Allen–Feldman diffusivities of our DFT code, with the cells pooled. A participation ratio is 1 where all atoms share a mode's energy equally.", "known_error": "They weren't checked against measurements. In four cells of various glasses, VASP's wavenumbers agreed within about 5 cm⁻¹ (root mean square). So small a cell describes the lowest band poorly, and overstates a localised mode's participation ratio.", "columns": ["per cent of the modes", "their mean diffusivity in mm²/s", "per cent of the conductivity at 300 K", "their mean participation ratio at Γ", "per cent of the infrared intensity at Γ, by the Born charges of cell 2"], "by_wavenumber_per_cm": {"0 to 20": [3.7, 0.399, 15.0, 0.37, 0.4], "20 to 40": [11.4, 0.247, 28.5, 0.43, 1.9], "40 to 60": [13.4, 0.171, 23.1, 0.43, 3.1], "60 to 80": [13.4, 0.122, 16.5, 0.42, 5.7], "80 to 100": [11.1, 0.077, 8.6, 0.34, 8.0], "100 to 120": [6.3, 0.047, 3.0, 0.24, 4.9], "120 to 140": [3.9, 0.025, 0.9, 0.14, 3.3], "140 to 160": [4.9, 0.014, 0.7, 0.11, 3.7], "160 to 180": [6.5, 0.013, 0.8, 0.1, 7.1], "180 to 200": [4.6, 0.01, 0.4, 0.07, 4.7], "200 to 220": [4.1, 0.005, 0.2, 0.06, 5.8], "220 to 240": [2.9, 0.006, 0.2, 0.06, 7.7], "240 to 260": [4.3, 0.021, 0.8, 0.1, 23.0], "260 to 280": [3.9, 0.017, 0.6, 0.11, 10.1], "280 to 300": [3.8, 0.014, 0.5, 0.1, 8.3], "300 to 320": [1.8, 0.014, 0.2, 0.07, 2.5]}}, "run_times": ["r²SCAN+rVV10 relaxation, perturbation theory and Allen–Feldman sums in our DFT code, 5 runs (100 atoms): 2,587 to 2,941 s each on 16 vCPUs (AMD EPYC).", "r²SCAN+rVV10 relaxation, perturbation theory with a field and Allen–Feldman sums in our DFT code (100 atoms): 2,968 s on 16 vCPUs (AMD EPYC)."]}